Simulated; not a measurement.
{"material": "amorphous SiO₂/largely crystalline HfO₂ with an oxide layer of 50% Be and 50% P, at 3.6×10¹⁴ cations/cm²", "family": "thinner and thicker dipole layers between amorphous silica and largely crystalline hafnia", "design": {"dopant": "P", "codopant": "Be", "share": 50, "cations": 4}, "added_cations_1e14_per_cm2": {"Be": 1.81, "P": 1.81}, "method": "Learned potentials made this structure. NEP89 quenched the two films, and PET-MAD relaxed them, and then, with every mass set to 25 u, melted the middle of the stack at 5000 K, held it at 3200 K for 4.5 ps, cooled it to 1400 K in 9 ps and then to 100 K, and relaxed it. r²SCAN at 500 eV (PAW, Γ point, dipole correction) then relaxed it for up to 12 steps, towards 0.12 eV/Å. Atoms tagged 0 stayed where the potentials put them, and those tagged 2 moved as one body. The undoped stacks' and crystalline oxides' values were calculated beforehand in the DFT code, with the same PAW files. A threshold shift is the vacuum step of a blank, which is the same stack with a layer of HfO₂, less this stack's. In trials with P alone, at eight cations a cell, no chain of bonds joined the silica to the hafnia in 3 of 16 cells. The shift of such a cell is that of two separate faces with the oxide between them, and not of a bonded gate stack. The blank's layer has as many cations as this one. What HSE06 adds to the blank is taken from a blank with eight. No cell was tested for whether bonds still join the silica to the hafnia.", "check_against_measurements": "At this dose the method failed its check. With La, Al and Y, mean shifts from the blank were 0.165 V off, where predicting no shift gives 0.166, though the three came out in the measured order. From the stack with no layer, which wasn't the check's zero, they were 0.05 V off. The measured values were interpolated or scaled from other doses, and the other elements and quantities are unchecked at this one. No measured shift was compared for Be. No measured shift was compared for P.", "limits": "There is no silicon channel, gate metal or fixed charge, and the layer was put at the interface by hand. The potentials have no explicit long-range electrostatics. PET-MAD's energies favour large dipoles more than r²SCAN's do, so it probably exaggerates differences between layers. The slab's free faces can set its gap. The melt's height is fixed by an assumed volume for each oxide, which the added thickness mostly repeats.", "note": "This is one small glass. Its step scatters from glass to glass by 0.6 to 1.2 V, depending on the layer, so only the mean of many is a prediction. A state's shares are as the DFT code divides it among the atoms, and another division would give other shares.", "zero_of_the_shifts": "The blank only adds HfO₂ to HfO₂, which should shift nothing, yet its vacuum step lies 0.21 ± 0.05 V from that of the stack with no layer, for an unknown cause. So the zero of these shifts is unsure by about that much, and those from the blank were mostly more negative than the measured ones. This layer's mean shift is negative from the blank and positive from the stack with no layer, so the calculation doesn't show which way it moves a threshold.", "threshold_shift_of_all_cells_V": {"mean": -0.17, "standard_error": 0.089, "cells": 127, "mean_from_the_stack_with_no_layer": 0.041}, "r2SCAN": {"vacuum_step_hafnia_less_silica_eV": -0.859, "slab_gap_eV": 3.88, "highest_filled_state_shares": {"O": 0.96, "Si": 0.0, "Hf": 0.04, "P": 0.0, "Be": 0.0}, "lowest_empty_state_shares": {"O": 0.37, "Si": 0.0, "Hf": 0.62, "P": 0.01, "Be": 0.0}, "threshold_shift_V": -0.874, "largest_force_left_eV_per_angstrom": 0.057, "dopants": {"Be": {"effective_coordination_number": 3.37, "oxygen_bond_angstrom": 1.615, "share_of_its_oxygens_on_Si": 0.43, "share_of_its_oxygens_on_Hf": 0.71}, "P": {"effective_coordination_number": 3.98, "oxygen_bond_angstrom": 1.536, "share_of_its_oxygens_on_Si": 0.12, "share_of_its_oxygens_on_Hf": 0.88}}, "Si_O_Si_bridges": 44, "oxygens_on_one_Si": 8, "O_O_bonds": 0}, "structure_from_the_learned_potentials": {"cell_angstrom": [10.5, 10.5, 28.0], "elements": "O O O O Si O O Si Si Si O O Si O O O O Si Si O O O O O Si Si O Si O O O O O Si Si Si O Si Si Si Si O O O O O O Si O O O O O O O O O O Si Si Si O O Si O O Si O O O Si O O O O O Hf O O Hf O O O O Hf O O O O O O O Hf O Hf O Hf O O Hf O O Hf Hf Hf Hf O Hf Hf O O Hf O O Hf O O O O O O Hf Hf O Hf O O O O O Hf Hf Hf O O Hf O Hf O O Hf O O O P Be Be O O O O P O O O", "tags": "10110100000110001001000101100101011111111000110110010101111011101001000121111222212212211111221112221112111221121212212121112112121222221221122211111111111", "positions_angstrom": [[2.405, 6.62, 10.498], [8.428, 9.501, 7.571], [1.195, 2.605, 9.785], [0.517, 6.189, 13.051], [6.46, 1.243, 6.094], [6.802, 6.641, 11.922], [7.334, 5.438, 5.811], [0.918, 10.482, 6.609], [5.293, 10.36, 8.339], [8.407, 6.592, 6.27], [3.147, 2.494, 6.178], [8.689, 5.036, 12.533], [6.329, 8.001, 11.157], [2.041, 4.934, 6.148], [6.105, 4.55, 8.061], [6.341, 0.931, 7.687], [5.258, 0.123, 9.925], [0.314, 2.493, 8.421], [7.405, 8.448, 8.266], [1.671, 10.022, 10.404], [0.814, 1.424, 7.331], [8.409, 8.034, 5.439], [5.873, 8.886, 7.878], [4.622, 5.176, 10.264], [0.693, 5.272, 7.015], [5.054, 10.31, 12.805], [1.247, 9.77, 13.145], [3.574, 0.929, 6.223], [9.287, 2.164, 8.814], [5.259, 2.723, 9.82], [3.861, 0.274, 7.698], [3.636, 9.978, 12.137], [2.281, 0.068, 5.711], [0.517, 9.45, 9.411], [0.869, 5.899, 14.607], [10.234, 5.134, 12.091], [5.513, 1.361, 12.192], [0.954, 6.549, 9.795], [9.032, 1.2, 10.099], [7.067, 5.218, 12.73], [2.094, 10.408, 11.931], [7.872, 6.982, 7.762], [10.147, 10.115, 5.66], [5.003, 0.852, 5.424], [6.146, 9.214, 12.284], [0.198, 7.959, 9.877], [0.218, 3.897, 7.68], [5.912, 1.473, 10.562], [1.971, 1.536, 12.046], [9.927, 5.966, 6.244], [1.153, 6.205, 8.243], [4.844, 7.725, 10.544], [7.592, 0.254, 5.434], [3.072, 7.985, 14.834], [3.555, 4.084, 8.188], [7.488, 1.282, 10.475], [5.271, 2.714, 14.62], [6.341, 3.849, 12.274], [0.802, 2.421, 11.369], [6.264, 4.364, 6.429], [3.934, 6.447, 10.975], [9.655, 10.269, 9.707], [10.428, 5.543, 10.537], [4.898, 4.13, 9.102], [9.859, 1.68, 11.403], [6.743, 2.852, 5.98], [3.355, 4.049, 6.562], [0.597, 3.758, 12.228], [0.94, 9.397, 7.813], [4.732, 4.597, 5.874], [8.635, 9.6, 5.962], [7.338, 8.405, 9.925], [4.65, 9.589, 20.76], [6.431, 5.441, 14.261], [8.225, 4.664, 16.483], [6.153, 1.869, 16.95], [7.985, 5.934, 18.277], [7.419, 0.843, 22.52], [2.121, 9.587, 20.554], [0.879, 2.59, 22.142], [7.419, 7.845, 22.532], [8.04, 7.216, 16.337], [7.418, 4.338, 22.526], [4.976, 4.343, 22.568], [6.312, 4.013, 15.821], [4.975, 7.837, 22.571], [4.654, 2.592, 20.755], [8.745, 4.247, 19.013], [8.497, 1.005, 18.797], [9.807, 2.728, 16.413], [0.537, 7.278, 15.41], [2.367, 5.263, 14.774], [6.124, 2.59, 22.149], [9.897, 9.589, 20.763], [4.287, 6.569, 14.472], [4.565, 5.201, 16.032], [4.402, 1.139, 15.981], [4.977, 0.842, 22.571], [7.37, 6.098, 20.571], [6.122, 9.589, 22.152], [0.867, 1.394, 18.31], [3.634, 7.749, 18.862], [9.806, 2.543, 18.418], [0.874, 6.09, 22.145], [2.403, 2.645, 18.42], [6.693, 0.351, 18.095], [1.161, 8.225, 18.121], [3.536, 7.84, 21.04], [6.118, 6.091, 22.152], [0.881, 4.019, 18.612], [4.894, 0.063, 14.378], [8.783, 7.841, 21.053], [10.34, 9.67, 16.042], [7.368, 9.591, 20.567], [1.239, 6.041, 18.588], [4.653, 6.092, 20.752], [10.231, 4.344, 22.573], [10.278, 4.686, 14.994], [2.172, 7.843, 22.518], [7.299, 9.452, 16.804], [9.899, 6.093, 20.759], [4.494, 5.925, 18.106], [9.852, 8.166, 17.173], [3.648, 4.325, 18.994], [3.539, 4.341, 21.037], [3.358, 0.915, 18.964], [2.624, 10.349, 16.315], [2.126, 2.592, 20.554], [2.592, 5.724, 17.232], [2.172, 4.337, 22.511], [1.473, 9.181, 15.012], [3.541, 0.84, 21.037], [8.787, 4.342, 21.052], [10.232, 0.841, 22.571], [9.901, 2.594, 20.759], [0.877, 9.587, 22.144], [8.7, 7.83, 18.89], [8.789, 0.841, 21.049], [2.172, 0.838, 22.508], [5.75, 7.899, 15.387], [2.852, 9.569, 18.241], [2.123, 6.096, 20.558], [10.23, 7.838, 22.576], [7.374, 2.596, 20.565], [6.723, 8.017, 16.526], [3.023, 4.556, 16.074], [5.722, 2.757, 13.126], [6.216, 4.865, 17.833], [3.194, 2.874, 16.518], [4.853, 10.173, 17.502], [10.037, 6.13, 17.638], [9.149, 3.813, 15.572], [8.097, 3.236, 14.648], [4.023, 6.273, 12.571], [6.129, 7.407, 17.827]]}, "structure_after_r2SCAN": {"cell_angstrom": [10.5, 10.5, 28.0], "elements": "O O O O Si O O Si Si Si O O Si O O O O Si Si O O O O O Si Si O Si O O O O O Si Si Si O Si Si Si Si O O O O O O Si O O O O O O O O O O Si Si Si O O Si O O Si O O O Si O O O O O Hf O O Hf O O O O Hf O O O O O O O Hf O Hf O Hf O O Hf O O Hf Hf Hf Hf O Hf Hf O O Hf O O Hf O O O O O O Hf Hf O Hf O O O O O Hf Hf Hf O O Hf O Hf O O Hf O O O P Be Be O O O O P O O O", "tags": "10110100000110001001000101100101011111111000110110010101111011101001000121111222212212211111221112221112111221121212212121112112121222221221122211111111111", "positions_angstrom": [[2.5, 6.701, 10.447], [8.428, 9.501, 7.571], [1.216, 2.576, 9.768], [0.776, 6.178, 12.968], [6.46, 1.243, 6.094], [6.94, 6.621, 11.84], [7.334, 5.438, 5.811], [0.918, 10.482, 6.609], [5.293, 10.36, 8.339], [8.407, 6.592, 6.27], [3.147, 2.494, 6.178], [8.883, 5.093, 12.507], [6.437, 7.988, 11.121], [2.041, 4.934, 6.148], [6.105, 4.55, 8.061], [6.341, 0.931, 7.687], [5.273, 0.13, 9.916], [0.314, 2.493, 8.421], [7.405, 8.448, 8.266], [1.78, 9.981, 10.358], [0.814, 1.424, 7.331], [8.409, 8.034, 5.439], [5.873, 8.886, 7.878], [4.638, 5.165, 10.272], [0.693, 5.272, 7.015], [5.197, 10.314, 12.749], [1.418, 9.686, 13.086], [3.574, 0.929, 6.223], [9.287, 2.164, 8.814], [5.283, 2.724, 9.804], [3.861, 0.274, 7.698], [3.771, 9.992, 12.098], [2.281, 0.068, 5.711], [0.57, 9.437, 9.416], [1.162, 5.901, 14.519], [10.424, 5.126, 12.073], [5.622, 1.369, 12.15], [1.033, 6.568, 9.789], [9.075, 1.195, 10.099], [7.262, 5.213, 12.648], [2.218, 10.372, 11.874], [7.872, 6.982, 7.762], [10.147, 10.115, 5.66], [5.003, 0.852, 5.424], [6.266, 9.198, 12.24], [0.235, 7.954, 9.896], [0.218, 3.897, 7.68], [5.96, 1.475, 10.517], [2.032, 1.488, 12.006], [9.927, 5.966, 6.244], [1.153, 6.205, 8.243], [4.966, 7.723, 10.474], [7.592, 0.254, 5.434], [3.404, 8.001, 14.876], [3.555, 4.084, 8.188], [7.525, 1.231, 10.436], [5.563, 2.7, 14.543], [6.558, 3.837, 12.187], [0.86, 2.386, 11.359], [6.264, 4.364, 6.429], [4.017, 6.49, 10.941], [9.731, 10.279, 9.72], [10.581, 5.494, 10.514], [4.898, 4.13, 9.102], [9.89, 1.699, 11.404], [6.743, 2.852, 5.98], [3.355, 4.049, 6.562], [0.726, 3.722, 12.23], [0.94, 9.397, 7.813], [4.732, 4.597, 5.874], [8.635, 9.6, 5.962], [7.428, 8.439, 9.905], [5.062, 9.594, 20.619], [6.668, 5.425, 14.178], [8.541, 4.647, 16.369], [6.502, 1.873, 16.843], [8.344, 5.926, 18.146], [7.831, 0.847, 22.379], [2.533, 9.592, 20.413], [1.291, 2.594, 22.001], [7.831, 7.85, 22.391], [8.387, 7.205, 16.202], [7.831, 4.343, 22.385], [5.388, 4.348, 22.428], [6.618, 3.988, 15.742], [5.388, 7.842, 22.43], [5.066, 2.596, 20.614], [9.124, 4.251, 18.875], [8.865, 0.995, 18.657], [10.129, 2.711, 16.278], [0.845, 7.296, 15.298], [2.659, 5.274, 14.694], [6.536, 2.595, 22.008], [10.31, 9.593, 20.622], [4.58, 6.589, 14.416], [4.88, 5.2, 15.952], [4.704, 1.152, 15.912], [5.389, 0.846, 22.43], [7.782, 6.103, 20.43], [6.535, 9.594, 22.011], [1.228, 1.393, 18.206], [4.011, 7.765, 18.735], [10.167, 2.534, 18.282], [1.286, 6.095, 22.004], [2.756, 2.657, 18.306], [7.059, 0.336, 17.962], [1.52, 8.218, 17.98], [3.948, 7.844, 20.899], [6.53, 6.095, 22.011], [1.239, 4.022, 18.507], [5.108, 0.049, 14.32], [9.195, 7.846, 20.912], [10.681, 9.714, 15.97], [7.781, 9.596, 20.426], [1.551, 6.051, 18.486], [5.065, 6.096, 20.611], [10.643, 4.348, 22.432], [10.572, 4.688, 14.891], [2.584, 7.848, 22.377], [7.68, 9.451, 16.656], [10.311, 6.098, 20.618], [4.836, 5.934, 18.0], [10.185, 8.173, 17.044], [4.047, 4.302, 18.86], [3.951, 4.346, 20.896], [3.755, 0.939, 18.815], [2.956, 10.39, 16.234], [2.538, 2.597, 20.413], [2.919, 5.721, 17.151], [2.584, 4.341, 22.37], [1.786, 9.197, 14.954], [3.953, 0.845, 20.896], [9.199, 4.346, 20.911], [10.644, 0.846, 22.43], [10.314, 2.598, 20.618], [1.29, 9.592, 22.003], [9.075, 7.828, 18.768], [9.201, 0.846, 20.908], [2.584, 0.842, 22.367], [6.11, 7.901, 15.252], [3.21, 9.576, 18.137], [2.535, 6.101, 20.417], [10.642, 7.843, 22.435], [7.786, 2.6, 20.424], [7.082, 8.02, 16.393], [3.34, 4.577, 15.992], [5.953, 2.744, 13.051], [6.561, 4.876, 17.729], [3.522, 2.9, 16.404], [5.232, 10.144, 17.394], [10.381, 6.126, 17.491], [9.451, 3.794, 15.452], [8.398, 3.221, 14.529], [4.154, 6.37, 12.533], [6.48, 7.43, 17.694]]}, "run_times": ["melt and quench of 2 cells with the learned potential PET-MAD, 64 runs (155 atoms): 3,953 to 5,178 s each on 4 vCPUs (AMD EPYC).", "r²SCAN relaxation, 128 runs (155 atoms): 99 to 904 s each on 16 vCPUs (AMD EPYC, Intel Xeon).", "HSE06 single point, 3 runs (155 atoms): 358 to 512 s each on 16 vCPUs (AMD EPYC)."]}